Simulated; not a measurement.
{"formula": "C15H10CdO6", "space_group": "P2/c", "property": "spin–orbit splittings at the band edges", "method": {"name": "r²SCAN with spin–orbit coupling", "program": "dft", "known_error": "In our tests on 11 semiconductors with no atom heavier than tellurium, r²SCAN's split-off energies were typically 5% under the measured ones (in Carrier and Wei, arXiv:cond-mat/0403409), while its gaps are usually too narrow, and its spin splittings have had only one test against measurement (Sakano et al., arXiv:1205.3005)."}, "notes": ["The bands, and so the gap, were made self-consistent with spin–orbit coupling, with no atom moved.", "The crystal has an inversion, which with time reversal keeps every level twofold, so no band's spins are split.", "Coordinates of k are in the reciprocal axes of the conventional cell.", "The remaining notes are on the crystal's structure and ground state.", "The gap in r²SCAN+rVV10 is typically 20 to 30% too narrow, by our tests."], "structure": {"cell": {"a": 14.846, "b": 6.316, "c": 6.712, "beta": 102.76}, "sites": [["Cd", "2e", 0, 0.1551, 0.25], ["H", "4g", 0.0382, 0.3981, 0.8491], ["H", "4g", 0.1816, 0.4571, 0.1354], ["H", "4g", 0.3149, 0.1041, 0.4844], ["H", "4g", 0.3344, 0.3708, 0.7495], ["H", "4g", 0.4662, 0.0673, 0.0954], ["C", "2f", 0.5, 0.475, 0.25], ["C", "4g", 0.1487, 0.0574, 0.9842], ["C", "4g", 0.239, 0.1649, 0.0539], ["C", "4g", 0.2442, 0.3725, 0.1276], ["C", "4g", 0.3196, 0.0559, 0.0435], ["C", "4g", 0.3294, 0.4683, 0.1925], ["C", "4g", 0.4047, 0.1526, 0.1081], ["C", "4g", 0.4108, 0.3589, 0.1856], ["O", "2e", 0, 0.5066, 0.25], ["O", "2f", 0.5, 0.6692, 0.25], ["O", "4g", 0.0735, 0.1624, 0.9694], ["O", "4g", 0.147, 0.1349, 0.435]], "relaxed_in": "r²SCAN+rVV10", "starting_structure": "a measured one from the Crystallography Open Database"}, "values": {"r²SCAN_gap_without_the_coupling_eV": 2.58, "r²SCAN_gap_with_the_coupling_eV": 2.58, "valence_top_at": "zone-boundary point k = (0.5, 0, 0)", "conduction_bottom_at": "zone-boundary point k = (0.5, 0, 0)", "valence_spin_splitting_meV": 0, "valence_spin_splitting_coefficient_α_eV_Å": 0, "conduction_spin_splitting_meV": 0, "conduction_spin_splitting_coefficient_α_eV_Å": 0}, "ground_state": {"method": "r²SCAN+rVV10", "program": "dft", "energy_above_hull_meV_per_atom": 177, "magnetic_order": "none"}, "notes_on_the_results": {"notes": ["Without the coupling, neither edge is a threefold level that lies clear of the other bands, so no split-off energy is given.", "The remaining notes are on the crystal's structure and ground state.", "Its volume ends 7% smaller and its cell's c ends 6% shorter than in the measured structure from which it began. The calculation leaves out thermal and zero-point expansion."]}, "run_times": {"this_property": ["r²SCAN single point, 2 runs (64 atoms): 11 s (18 k-points) and 22 s (72 k-points) on 16 vCPUs (AMD EPYC).", "r²SCAN single point with band energies, 2 runs (64 atoms, 18 k-points): 14 s (bands at 22 k-points) and 28 s (bands at 56 k-points) on 16 vCPUs (AMD EPYC).", "r²SCAN+SOC single point with band energies (64 atoms, 18 k-points, with a search for the band edges over many further k-points): 30 s on 16 vCPUs (AMD EPYC).", "Together these used 28 vCPU-minutes."]}}